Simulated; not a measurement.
{"formula": "EuFeOSe", "space_group": "P4/nmm", "property": "Bader charges", "method": {"name": "r²SCAN, with Bader's analysis of the density", "program": "our DFT code", "known_error": "In our tests on over 100 crystals, our DFT code's and VASP's mean charges of an element differed by 0.01 e in the median, and by about 0.3 e at most, in perchlorates, where our DFT code's match a calculation with all the electrons."}, "notes": ["A Bader charge is not an oxidation state: in a salt it's usually smaller, and in an alloy it also counts how the atoms share the space.", "Our own script averages the atoms' charges, and gives any maximum of the density on a bond between two like atoms of a non-metal or metalloid to those atoms.", "Electrons between the atoms, as in an electride, count as an atom's unless the density has a maximum there.", "The remaining notes are on the crystal's structure and ground state.", "r²SCAN can make the volume of a compound of divalent Eu 5% too small. It also binds trivalent Eu too weakly, by about 0.6 eV for each Eu atom beyond its usual error, in our test against measurement.", "In square sheets of Fe in tetrahedra, r²SCAN gives moments that are too large, and often a gap. Real crystals with such sheets are mostly metals, with smaller moments or, as in FeSe and LiFeAs, no magnetic order.", "r²SCAN can give a metal moments that are too large, or that the real one lacks, and can choose the wrong order.", "r²SCAN puts the magnetic metals Cr, Fe and Co too low in energy beside many of their compounds, so this crystal's energy above the hull may be too high."], "caution": "The crystal's structure or ground state is in some doubt; see the notes after the results.", "structure": {"origin_choice": 2, "cell": {"a": 3.928, "c": 9.228}, "sites": [["Eu", "2c", 0.25, 0.25, 0.3746], ["Fe", "2a", 0.75, 0.25, 0], ["O", "2b", 0.75, 0.25, 0.5], ["Se", "2c", 0.25, 0.25, 0.8272]], "relaxed_in": "r²SCAN", "starting_structure": "a guess, made by putting other elements into another crystal's structure, and relaxing or resizing it with learned potentials"}, "values": {"mean_charges_e": {"Eu": 1.83, "Fe": 0.64, "O": -1.33, "Se": -1.14}, "mean_basin_volumes_Å3": {"Eu": 17.0, "Fe": 13.6, "O": 13.0, "Se": 27.6}}, "ground_state": {"method": "r²SCAN", "program": "our DFT code", "energy_above_hull_meV_per_atom": 51, "magnetic_order": "ferrimagnetic"}, "notes_on_the_results": {"notes": ["The remaining notes are on the crystal's structure and ground state.", "Its Eu has a moment of about 6 μB, which marks it as trivalent, or nearly so. The real trivalent ion has no moment in its ground state, since its orbital moment, which is left out here, cancels its spin. r²SCAN also puts its one empty majority-spin 4f level at or just above the Fermi level, which closes any real gap or makes it far too narrow.", "r²SCAN puts europium's filled 4f states too high, which often closes a gap, and then makes its magnetic order unreliable."]}, "run_times": {"this_property": ["Our DFT code, r²SCAN single point with Bader charges (8 atoms, 600 k-points, spin-polarised): 3.0 min on 4 vCPUs (Intel Xeon)."]}}